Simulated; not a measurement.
{"formula": "Sr2MgIn3", "space_group": "Fmmm", "property": "plasma frequency and Fermi velocity", "method": {"name": "r²SCAN", "program": "The DFT code and BoltzTraP2 26.3.1", "known_error": "In our tests on 28 metals, its plasma frequencies missed the measured ones by 13% in the median and were mostly too high, most of all in the magnets Fe and FeSn, at 1.7 and 2.6 times the measured."}, "notes": ["BoltzTraP2 interpolated the bands from 724 irreducible k-points. The sums over the Fermi surface are at 300 K, without spin–orbit coupling. The plasma frequency is Drude's, unscreened. All electrons are taken to have one mean free path λ, which isn't calculated. Correlations that make electrons heavier are left out."], "caution": "The crystal's structure or ground state is in some doubt; see the notes after the results.", "values": {"plasma_frequency_eV": 2.86, "rms_fermi_velocity_1e5_m_per_s": 5.19, "resistivity_times_mean_free_path_1e-16_ohm_m2": 34.3, "lowest_plasma_frequency_eV": 2.29, "highest_plasma_frequency_eV": 3.35, "resistivity_times_mean_free_path_along_best_axis_1e-16_ohm_m2": 28.0, "resistivity_times_mean_free_path_along_worst_axis_1e-16_ohm_m2": 47.5}, "structure": {"cell": {"a": 8.151, "b": 10.146, "c": 17.58}, "sites": [["Sr", "8f", 0.25, 0.25, 0.25], ["Sr", "8g", 0.2493, 0, 0], ["Mg", "8i", 0, 0, 0.1674], ["In", "8i", 0, 0, 0.3324], ["In", "16m", 0, 0.2505, 0.0839]], "relaxed_in": "r²SCAN", "starting_structure": "a calculated one from the Alexandria database"}, "ground_state": {"method": "r²SCAN", "program": "dft", "energy_above_hull_meV_per_atom": 39, "magnetic_order": "none"}, "notes_on_the_results": {"notes": ["The plasma frequency is 3.35 eV along a, 2.86 along b and 2.29 along c, with a root mean square of 2.86. On their own k-mesh, these sums have 0.35 states per eV and atom at the Fermi level.", "The resistivity times λ is 28.0 × 10⁻¹⁶ Ω m² along a, 32.6 along b and 47.5 along c, with a harmonic mean of 34.3.", "The remaining notes are on the crystal's structure and ground state.", "Another structure of this formula, one built by analogy with a form of Sr₂AgIn₃, in space group Cm, lies 31 meV per atom below the crystal."]}, "run_times": {"this_property": ["r²SCAN single point with band energies, 7 runs (12 atoms, 128 k-points): from 17 s (bands at 50 k-points) to 51 s (bands at 724 k-points) on 16 vCPUs (Intel Xeon), summing to 3.7 min.", "BoltzTraP2, band interpolation and Boltzmann transport, 4 runs (12 atoms, 7 bands): from 3 s (50 irreducible k-points) to 9 s (724 irreducible k-points) on 4 vCPUs (AMD EPYC), summing to 21 s.", "Together these used 60 vCPU-minutes."]}}